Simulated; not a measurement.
{"formula": "SrSiO3", "space_group": "C2/c", "property": "point defect", "of": {"defect": "La on Sr's site", "site": ["Sr", "8f", 0.0869, 0.2404, 0.4991]}, "method": {"name": "HSE06 supercell at one k-point, with the atoms held where r²SCAN left them after a search in PBEsol, and corrected for its size", "program": "VASP 6.6.1, with our DFT code for the band gap and the permittivities, and pydefect 0.10.1 for the correction", "known_error": "Twenty donors' levels were 0.13 eV from measured ones on average, but the eight deeper than 0.1 eV were 0.3 off and the worst 1.2."}, "notes": ["Only the nearest neighbours are listed, so longer bonds may be left out.", "The remaining notes are on the crystal's structure and ground state.", "The gap in r²SCAN is typically 20 to 30% too narrow, by our tests."], "caution": "Some of these results are doubtful; see the notes after them.", "structure": {"cell": {"a": 12.346, "b": 7.152, "c": 10.892, "beta": 111.61}, "sites": [["Sr", "4c", 0.25, 0.25, 0], ["Sr", "8f", 0.0869, 0.2404, 0.4991], ["Si", "4e", 0, 0.8316, 0.25], ["Si", "8f", 0.1239, 0.4579, 0.2463], ["O", "4e", 0, 0.3686, 0.25], ["O", "8f", 0.0472, 0.0654, 0.8892], ["O", "8f", 0.1067, 0.3105, 0.7482], ["O", "8f", 0.127, 0.4079, 0.105], ["O", "8f", 0.2224, 0.4059, 0.3846]], "relaxed_in": "r²SCAN", "starting_structure": "a measured one from the Crystallography Open Database"}, "values": {"host_band_gap_eV": 6.42, "stable_charges": null, "transition_levels": [{"charges": "+1/0", "above_valence_band_eV": null, "below_conduction_band_eV": null}]}, "ground_state": {"method": "r²SCAN", "program": "our DFT code", "energy_above_hull_meV_per_atom": 0, "magnetic_order": "none"}, "notes_on_the_results": {"notes": ["Charges from +1 to −1 were calculated, in a supercell of 90 atoms whose images lie 10.9 Å apart. There, at one mean-value k-point, away from Γ, VASP relaxed ten defect structures with PBEsol, and then, with r²SCAN, the best at each charge that the defect held. A relaxation stops, often at its first step in the second functional, once it is predicted to gain under 4 meV more in the first or 8 meV in the second, and that gain is counted. One that runs out of steps may have up to 50 meV left. The size correction (after Kumagai and Oba) uses a static permittivity of 6.4 to 7.6 by axis. Of two sites it is on the one that is lowest at a charge of +1, by 0.03 eV in PBEsol. Its other charges were started only there, and on another site its levels may differ.", "VASP then ran HSE06 on two of the defect's structures and on the perfect cell, with the atoms held. Those are the states that were stable in r²SCAN or might become so, and the hybrid hasn't tested any other charge. The valence-band top is the perfect cell's highest level, moved by r²SCAN's step from its k-point to the true top, and the gap of 6.4 eV is HSE06's by our DFT code.", "The study in r²SCAN has these doubts. At a charge of 0 the electron settles on La, whose empty 4f levels r²SCAN puts too low, so that charge's energy and levels aren't settled. The hybrid ran only on its structures, so a level beside a charge of 0 isn't settled here either.", "As the Fermi level rises through the gap, the defect's charge seems to go from +1 to 0. (+1/0) isn't settled: at a charge of 0, the study in r²SCAN, with self-interaction taken out, traps its electron, and the hybrid binds it less than that study does, and by under 0.6 eV if at all, on a structure from that study. It isn't known whether the defect can turn negative.", "Counting from the valence-band top, the study from r²SCAN's energies, in the same gap, has (+1/0) at 4.94 eV. That study's energy at a charge of 0 isn't plain r²SCAN's, whose self-interaction tends to spread a carrier. The trapped electron's energy is taken from its orbital, as calculated in the same structure without that carrier. Not all of that study's levels are settled.", "At a charge of +1, it has 8 O at 2.38 to 2.67 Å, where Sr had 8 O at 2.45 to 2.74 Å.", "With self-interaction taken out, the study in r²SCAN traps an electron 1.48 eV from the conduction-band bottom, at a charge of 0. Methods can differ by half an eV or more on such a carrier, even on one structure.", "Where La has a partly filled d or f shell, its levels are less sure, since its structures and spins are r²SCAN's, and a hybrid too can misplace such a shell. At a charge of −1 the extra electrons spread widely from each of the search's usual starting structures that settled in PBEsol, whose conduction band lies too low. So four distorted starting structures were relaxed again at a k-point where that band lies 0.67 eV higher. The lowest structure that kept those electrons localised was relaxed in r²SCAN at the usual k-point, and kept them there too.", "These further numbers aren't settled. A state at a charge of 0 isn't counted, since a carrier is bound less than in r²SCAN with its self-interaction taken out. If it is counted, then by HSE06's own states, at +1 and 0, (+1/0) lies 0.43 eV inside the conduction band.", "No starting structure put a second electron into the first one's distortion, so a state with two may lie lower than any here, which would deepen its level or add one.", "HSE06 often makes so wide a gap too narrow, by a few tenths of an eV or, in the widest, by over 2 eV, so levels may lie further from one edge or both than is given, and one just inside the true gap may be missed."]}, "run_times": {"this_property": ["Our DFT code, r²SCAN single point (30 atoms, 24 k-points): 13 s on 4 vCPUs (AMD EPYC).", "Our DFT code, HSE06 single point with band energies (30 atoms, 15 k-points, bands at 1 k-point): 87 s on 16 vCPUs (AMD EPYC).", "Our DFT code, r²SCAN single point with band energies (30 atoms, 48 k-points, bands at 4 k-points): 8 s on 16 vCPUs (AMD EPYC).", "Our DFT code, r²SCAN DFPT Γ-point phonons, permittivity and Born charges with their ground state (30 atoms, 24 k-points, further k-points of its own for the field's response): 66 s on 16 vCPUs (AMD EPYC).", "pydefect, finite-size charge corrections, 17 runs: 2 to 4 s each on 4 vCPUs, summing to 46 s.", "Its runs, timed or not, include those on the perfect crystal, and the semilocal search for the defect's structures."]}}